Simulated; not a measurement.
{"formula": "CeMgTcN3", "space_group": "P2_1/m", "property": "electric field gradients and quadrupole couplings", "method": {"name": "r²SCAN", "program": "dft", "known_error": "In our tests on 74 crystals, 83 quadrupole couplings of various elements lay typically 10% from the measured ones, and within 25% four times in five, though small ones can be far off."}, "notes": ["The gradients are for atoms at rest. Vzz is the tensor's principal value of largest size. A coupling is the size of eQVzz/h, for the isotope's tabulated quadrupole moment Q (Stone, IAEA, INDC(NDS)-0833, 2021). A site's number counts its element's sites in the structure's order.", "Spin–orbit coupling is left out, which can move the gradients at and beside Ce. In our tests it moved some heavy elements' by next to nothing, and Bi's in Bi₂Se₃ by over half."], "caution": "Some of these results are doubtful; see the notes after them.", "values": {"sites": {"Ce": {"Vzz_1e21_V_per_m2": null}, "Mg": {"Vzz_1e21_V_per_m2": 1.53, "asymmetry": 0.38, "isotope": "25Mg", "quadrupole_coupling_size_MHz": 7.35, "highest_NQR_line_MHz": 2.15}, "Tc": {"Vzz_1e21_V_per_m2": 8.68, "asymmetry": 0.23, "isotope": "99Tc", "quadrupole_coupling_size_MHz": 27.1, "highest_NQR_line_MHz": 4.5}, "N1": {"Vzz_1e21_V_per_m2": 4.63, "asymmetry": 0.1, "Vzz_axis": "towards a neighbouring Tc", "isotope": "14N", "quadrupole_coupling_size_MHz": 2.29, "highest_NQR_line_MHz": 1.77}, "N2": {"Vzz_1e21_V_per_m2": -1.78, "asymmetry": 0.62, "Vzz_axis": "along a", "isotope": "14N", "quadrupole_coupling_size_MHz": 0.879, "highest_NQR_line_MHz": 0.795}, "N3": {"Vzz_1e21_V_per_m2": 2.87, "asymmetry": 0.07, "Vzz_axis": "towards a neighbouring Tc", "isotope": "14N", "quadrupole_coupling_size_MHz": 1.42, "highest_NQR_line_MHz": 1.09}}}, "structure": {"cell": {"a": 5.699, "b": 3.162, "c": 8.422, "beta": 106.98}, "sites": [["Ce", "2e", 0.0304, 0.25, 0.2153], ["Mg", "2e", 0.6415, 0.25, 0.4191], ["Tc", "2e", 0.5039, 0.25, 0.876], ["N", "2e", 0.1852, 0.25, 0.6743], ["N", "2e", 0.2546, 0.25, 0.0081], ["N", "2e", 0.6553, 0.25, 0.6723]], "relaxed_in": "r²SCAN", "starting_structure": "a calculated one from the Alexandria database"}, "ground_state": {"method": "r²SCAN", "program": "dft", "energy_above_hull_meV_per_atom": 73, "magnetic_order": "none"}, "notes_on_the_results": {"notes": ["In 10²¹ V/m², Vzz comes out as +15.0 (asymmetry 0.91) at Ce. That isn't given as a value, since the f shell may be partly filled, and this calculation can't be relied on for which of its orbitals are filled.", "By Löwdin's projections, N1's p orbital along the axis of Vzz holds 1.30 electrons, and the two across it 1.50 each on average; N2's p orbital along the axis of Vzz holds 1.39 electrons, and the two across it 1.32 each on average; N3's p orbital along the axis of Vzz holds 1.40 electrons, and the two across it 1.51 each on average. These counts move charge from anions to cations, so they compare only between sites with like neighbours, and to about 0.03 electron. In our tests an imbalance of under 0.2 electron followed the gradient poorly.", "Where the asymmetry is near 1, Vzz's sign and axis say little.", "The remaining notes are on the crystal's structure and ground state.", "In r²SCAN, a gap as narrow as this crystal's is often half the real one, or less."]}, "run_times": {"this_property": ["r²SCAN single point with electric field gradients (12 atoms, 280 k-points): 67 s on 4 vCPUs (Intel Xeon).", "r²SCAN single point (12 atoms, 280 k-points): 60 s on 4 vCPUs (Intel Xeon).", "Together these used 8.5 vCPU-minutes."]}}